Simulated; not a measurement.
{"formula": "Rb2KCrF6", "space_group": "Fm-3m", "property": "refractive index and optical absorption", "method": {"name": "r²SCAN+U by independent particles, moved to HSE06's gap, without excitons, local fields, phonons or spin–orbit coupling", "program": "dft", "known_error": "We have no test on magnets, and in our tests on 54 other crystals with direct gaps over 1.2 eV, it missed the refractive index measured below the gap by 3% on average."}, "notes": ["In a magnet one shift for all transitions is crude, and those within an ion's own shell, which colour many such crystals, are missing.", "The onsets share the error of HSE06's gap. In our tests on 44 magnetic insulators of 3d metals, HSE06 missed the measured gap, mostly an edge of absorption, by 0.7 eV on average, and was usually too wide.", "The remaining notes are on the crystal's structure and ground state.", "In our tests on five chlorides and bromides, the gap in r²SCAN with a U was up to 1.5 eV too narrow. We have tested no fluoride, whose gap may be several eV too narrow.", "r²SCAN+U can choose the wrong magnetic order, or give one to a crystal that really has none."], "caution": "The crystal's structure or ground state is in some doubt; see the notes after the results.", "structure": {"cell": {"a": 8.814}, "sites": [["Rb", "8c", 0.25, 0.25, 0.25], ["K", "4a", 0, 0, 0], ["Cr", "4b", 0.5, 0.5, 0.5], ["F", "24e", 0.2829, 0, 0]], "relaxed_in": "r²SCAN+U (U = 1 eV on Cr)", "starting_structure": "a measured one from the Crystallography Open Database"}, "values": {"refractive_index_at_long_wavelengths": 1.45, "electronic_permittivity": 2.12, "refractive_index_at_589_nm": 1.46, "abbe_number": 88, "onset_of_direct_absorption_at_1_per_μm_eV": 8.81, "onset_above_band_gap_eV": 2.78, "onset_of_direct_absorption_at_10_per_μm_eV": 8.87, "direct_absorption_at_589_nm_per_μm": 0, "efficiency_of_an_ideal_solar_cell_0.5_μm_thick_by_direct_absorption_percent": 0.0}, "ground_state": {"method": "r²SCAN+U", "program": "dft", "energy_above_hull_meV_per_atom": 0, "magnetic_order": "ferromagnetic", "kind_of_order_is_decided_in_this_method": false}, "notes_on_the_results": {"notes": ["Every transition is moved up by 1.75 eV, which makes the least direct gap 6.02 eV, as in HSE06. That is also its band gap.", "The transition across r²SCAN+U's least direct gap, at X, is forbidden or nearly so: its Kane energy 2|p|²/m is under 0.01 eV. The first transition at that point whose mean Kane energy is 1 eV or more lies 2.96 eV higher.", "Direct absorption that is under 1 per μm, but can still matter in a thick piece, begins at the least direct gap of 6.02 eV.", "Up to 13 eV, the mean ε₂, smoothed, has peaks of 2.0 at 9.0 eV, 2.8 at 10.2 eV and 2.1 at 11.4 eV.", "The remaining notes are on the crystal's structure and ground state.", "The magnetic order is undecided, since the lowest states are too close to rank with confidence."]}, "run_times": {"this_property": ["HSE06 single point with band energies (10 atoms, 3×3×3 k-mesh, bands at 3 k-points, spin-polarised): 16 s on 16 vCPUs (AMD EPYC).", "r²SCAN+U single point with independent-particle optics, 2 runs (10 atoms, 6×6×6 k-mesh, spin-polarised): 19 s (1 k-point for the optics, 25 empty bands) and 94 s (40 empty bands) on 4 vCPUs (AMD EPYC).", "Together these used 12 vCPU-minutes."]}}